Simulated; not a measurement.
{"formula": "AlSnSbO6", "space_group": "P-31c", "property": "point defect", "of": {"defect": "Mn on Sn's site"}, "method": {"name": "r²SCAN supercell at one k-point, searched from several starting structures in PBEsol, corrected for its size, and set against HSE06's band edges", "program": "VASP 6.6.1, with our DFT code for the band edges and the permittivity, and pydefect 0.10.1 for the correction", "known_error": "Twenty-nine levels of Ti to Cu, nearly all in tetrahedral semiconductors, were 0.2 eV from measured ones on average, but both in gaps of over 3.5 eV were 0.8 too high; formation energies were 0.5 eV off for Schottky and Frenkel pairs, nearly all in halides, and a like calculation of neutral oxygen vacancies was 0.8 eV off."}, "notes": ["Charges from +3 to −3 were calculated, in a supercell of 72 atoms whose images lie 10.0 Å apart. There, at one mean-value k-point, away from Γ, VASP relaxed 35 defect structures with PBEsol, and then, with r²SCAN, the best at each charge that the defect held. A relaxation stops, often at its first step in the second functional, once it is predicted to gain under 4 meV more in the first or 8 meV in the second, and that gain is counted. One that runs out of steps may have up to 50 meV left. The size correction (after Kumagai and Oba) uses a static permittivity of 10.7 to 12.3 by axis.", "The remaining notes are on the crystal's structure and ground state.", "The gap in r²SCAN is typically 20 to 30% too narrow, by our tests."], "caution": "Some of these results are doubtful; see the notes after them.", "values": {"host_band_gap_eV": 3.56, "stable_charges": [1, 0, -1, -2], "further_charges_may_be_stable": true, "transition_levels": [{"charges": "+1/0", "above_valence_band_eV": 0.9, "below_conduction_band_eV": 2.67}, {"charges": "0/-1", "above_valence_band_eV": 2.5, "below_conduction_band_eV": 1.06}, {"charges": "-1/-2", "above_valence_band_eV": 3.52, "below_conduction_band_eV": 0.04}], "formation_energy_with_fermi_level_at_valence_band_top_eV": {"+1": 0.63, "0": 1.52, "-1": 4.02, "-2": 7.54}, "formation_energy_with_fermi_level_in_mid_gap_eV": 1.52, "growth_for_these_energies": {"favours_the_defect": "most", "chemical_potentials_from_elements_at_0_K_eV": {"Mn": -3.84, "Sn": -3.41}, "in_equilibrium_with": ["the phases into which the crystal would decompose, in its place", "solid SnO₂ from the Materials Project", "solid MnSnO₄ from our own calculations"]}, "unpaired_electrons": {"+1": 2, "0": 3, "-1": 4, "-2": 5}, "capture_of_a_carrier": {"charge_before": -1, "captures": "hole", "zero_phonon_line_eV": 2.5, "relaxation_energy_eV": 0.96, "mean_phonon_energy_meV": 69, "huang_rhys_factor": 13.9, "classical_barrier_to_nonradiative_capture_eV": 0.62, "emission_peak_if_radiative_eV": 1.54, "emission_width_at_300_K_eV": 0.65}}, "structure": {"cell": {"a": 4.997, "c": 8.867}, "sites": [["Al", "2c", "1/3", "2/3", 0.25], ["Sn", "2b", 0, 0, 0], ["Sb", "2d", "2/3", "1/3", 0.25], ["O", "12i", 0.0113, 0.3521, 0.1323]], "relaxed_in": "r²SCAN", "starting_structure": "a calculated one from the Alexandria database"}, "ground_state": {"method": "r²SCAN", "program": "our DFT code", "energy_above_hull_meV_per_atom": 42, "magnetic_order": "none"}, "notes_on_the_results": {"notes": ["Aligned by the mean electrostatic potential, HSE06's valence-band top lies 0.89 eV below r²SCAN's, and its conduction-band bottom 0.17 eV above r²SCAN's, whose gap is 2.49 eV with the supercell's settings. These values leave out spin–orbit coupling, which hardly changes the ground state's gap. Unless it is said below, a deep level stays put while those edges move, so its depth changes by that edge's shift.", "At a charge of +2, with one unpaired electron and 61% of the atoms' spin on one Mn, it has 6 O at 1.96 Å, where Sn had 6 O at 2.09 Å. At a charge of +1, with two unpaired electrons and 78% of the atoms' spin on one Mn, it has 6 O at 1.96 Å, where Sn had 6 O at 2.09 Å. At a charge of 0, with three unpaired electrons and 97% of the atoms' spin on one Mn, it has 6 O at 1.98 Å, where Sn had 6 O at 2.09 Å. At a charge of −1, with four unpaired electrons and 95% of the atoms' spin on one Mn, it has 6 O at 2.00 to 2.14 Å, where Sn had 6 O at 2.09 Å. At a charge of −2, with five unpaired electrons and 95% of the atoms' spin on one Mn, it has 6 O at 2.16 Å, where Sn had 6 O at 2.09 Å.", "These energies put the crystal 42 meV per atom above its competing phases of other formulas, so it is taken as level with them, which narrows the chemical potentials' range or fixes them.", "At a charge of −1 the defect can capture a hole from the valence-band top, which frees 2.50 eV. The atoms then move, by 1.6 amu^½ Å in mass-weighted distance, and give 0.96 eV to phonons, so the emission peaks at 1.54 eV. Of that relaxation, 0.32 eV is the correction for the cell's size, mostly for the ions' polarisation beyond it. The motion and its forces are only those within the cell. By the forces that set off that motion, the phonons' mean energy is 69 meV, and so the Huang–Rhys factor is 14. That makes the band 0.60 eV wide at half its height in the cold, and 0.65 eV at 300 K. The two states' parabolas cross 0.62 eV up, which is the classical barrier to capture without light. Any error in HSE06's gap passes into these energies. Stiff modes rule the phonons' mean energy, so the Huang–Rhys factor is a lower bound. This isn't the light of a transition within Mn's own d or f shells, which wasn't calculated. The hole is taken from its band's edge, though by this method it first traps itself in this crystal, by 0.66 eV, which would lower the zero-phonon line by as much. In our tests in GaN, this method's emission peaks were 0.15 to 0.9 eV too low.", "Where Mn has a partly filled d or f shell, its levels are less sure, since r²SCAN misplaces such a shell. At a charge of +3 a state with two unpaired electrons lay lowest in PBEsol, but had some of its charge in a band. So the one that was kept, with no unpaired electrons, may be an excited state, and that charge more stable than it seems. That near the conduction-band bottom, and at so high a charge, (−1/−2) may not lie in the gap at all, given the error of the correction for the cell's size.", "At a charge of +2, but for the move of the valence-band top to HSE06's, holes are bound hardly more deeply than in the perfect crystal, if at all, and may lie on the host. So that charge isn't counted. Whether a charge more positive than +1 is stable isn't known, since that turns on an energy that this method can't give.", "These numbers aren't settled, and are only for information. With the Fermi level at the valence-band top, the formation energy came out at 0.67 eV at a charge of +3 and 0.03 eV at +2. Counted from the valence-band top, the runs put the level (+2/+1) at 0.60 eV.", "With the Fermi level at the valence-band top, the formation energy is 16.04 eV at a charge of −3. By these runs that charge is never stable, and in a larger cell the defect may not keep it.", "O₂ is taken as no richer than at 1000 K and 1 bar, and all else is at 0 K. Elemental Mn is taken as antiferromagnetic, body-centred cubic δ-Mn. That came out below α-Mn, the real form at room temperature, in the collinear magnetic orders that we calculated.", "The level (−1/−2) lies inside r²SCAN's own conduction band, and would leave the gap if it moved with that edge to HSE06's. Only the nearest neighbours are listed, so longer bonds may be left out. HSE06 often makes so wide a gap too narrow, by a few tenths of an eV or, in the widest, by over 2 eV, so levels may lie further from one edge or both than is given, and one just inside the true gap may be missed. The edges' error also passes into the formation energies of charged states, and of those with a shallow or localised carrier."]}, "run_times": {"this_property": ["Our DFT code, r²SCAN single point (18 atoms, 75 k-points): 11 s on 4 vCPUs (Intel Xeon).", "Our DFT code, HSE06 single point with band energies (18 atoms, 75 k-points, bands at 1 k-point): 76 s on 16 vCPUs (Intel Xeon).", "Our DFT code, r²SCAN single point with band energies (18 atoms, 144 k-points, bands at 4 k-points): 13 s on 4 vCPUs (Intel Xeon).", "Our DFT code, r²SCAN DFPT Γ-point phonons, permittivity and Born charges with their ground state (18 atoms, 75 k-points, further k-points of its own for the field's response): 55 s on 16 vCPUs (Intel Xeon).", "pydefect, finite-size charge corrections, 40 runs: 2 to 3 s each on 4 vCPUs, summing to 84 s.", "Its runs, timed or not, include those on the perfect crystal, and any on an element, but not those behind its hull of competing phases."]}}